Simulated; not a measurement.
{"formula": "Ba8PdAs2", "space_group": "C2/m", "property": "magnetic ground state among collinear orders", "method": {"name": "r²SCAN", "program": "dft", "known_error": "On metals with no moment on V to Ni or in an f shell in our tests, it told rightly whether a magnet has a net moment or is an antiferromagnet in 4 of 7, gave moments to 7 of 18 that have no magnetic order, and made weak magnets' moments several times too large. Its competing phases and elements may have used any of our builds. Put on one zero, their energies agreed within 0.13 meV per atom in nine of ten, but about one magnetic run in fifty ended in another state."}, "notes": ["The moments are spins alone, and a site's is that within a sphere whose radius is about 0.4 of its atom's shortest bond.", "A label such as Ba1 counts that element's sites, in the structure's order.", "The polarisation is averaged over about 0.1 eV.", "r²SCAN can give a metal moments that are too large, or that the real one lacks, and can choose the wrong order."], "caution": "Some of these results are doubtful; see the notes after them.", "structure": {"cell": {"a": 13.959, "b": 9.974, "c": 8.136, "beta": 107.74}, "sites": [["Ba", "4i", 0.1346, 0, 0.7447], ["Ba", "4i", 0.4346, 0, 0.2611], ["Ba", "8j", 0.1519, 0.2105, 0.2459], ["Pd", "2a", 0, 0, 0], ["As", "4i", 0.3045, 0, 0.5314]], "relaxed_in": "r²SCAN", "starting_structure": "a calculated one from the Alexandria database"}, "values": {"magnetic_order": "ferromagnetic", "kind_of_order_is_decided_in_this_method": false, "net_moment_μB_per_formula_unit": 1.39, "magnetisation_T": 0.03, "site_moments_μB": {"Ba1": 0.03, "Ba2": 0.05}, "spin_polarisation_at_fermi_level_percent": 16, "list_of_orders": [{"order": "parallel spins", "energy_meV_per_magnetic_atom": 0}, {"order": "parallel spins with another filling of the orbitals", "energy_meV_per_magnetic_atom": 6.4}, {"order": "no moments", "energy_meV_per_magnetic_atom": 47}]}, "ground_state": {"method": "r²SCAN", "program": "dft", "energy_above_hull_meV_per_atom": 70}, "notes_on_the_results": {"notes": ["A rougher run with slight opposed spins ended close enough in energy to parallel spins that those may not be the lowest, so the kind of order isn't decided.", "By their coarse meshes of k-points, the list's energies can be several meV off.", "This is the lowest state found from seven collinear starts. The list's distances and energies, per magnetic atom, are from rougher runs with fewer k-points, on the structure relaxed from parallel spins. With the two compared states relaxed and with the full k-points, the best other state lies 43 meV per magnetic atom higher. Most of the moment lies outside the spheres of the atoms that count as magnetic, so these energies aren't couplings between those atoms' spins. The list leaves out further states, from +10.3 up. One rougher run, whose opposed spins are slight within the atomic spheres, ended 11.1 meV per magnetic atom above parallel spins, and isn't counted among the other states. So parallel spins may lead by less or not at all. The atoms that count as magnetic here are half of the Ba."]}}